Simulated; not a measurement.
{"material": "TiNi₃ on diamond(111)", "family": "contacts to diamond", "design": {"semiconductor": "diamond", "face": "(111)", "contact": "TiNi3", "termination": null}, "name": "TiNi₃ on diamond(111)", "semiconductor": "diamond", "semiconductor_face": "(111)", "contact": "TiNi3", "contact_structure": "relaxed from COD 1010452", "contact_space_group": "P6_3/mmc", "spin": "none, so any magnetic order is left out", "terminating_element": null, "segregated_element": null, "method": "Periodic cells of alternating semiconductor and contact, each with two interfaces and its own orientation of the contact, which takes the strain. The learned potential PET-MAD chose each cell's endings and arrangement. Our DFT code then relaxed all but the semiconductor's middle in r²SCAN (PAW, 480 eV). A barrier joins r²SCAN's Fermi level to the bulk's HSE06 band edges through the electrostatic potential in that middle, with spin–orbit coupling in the valence edge. It and the interface energy are means of the cell's two interfaces. The interface energy is against the bulk semiconductor and the strained contact, whose strain energy is the learned potential's, at the chemical potentials given, which are in the middle of any range that is left free, and against the pure element for any added atoms. That with no reservoir has each cell at the potentials that favour it least, of those that the two crystals allow. A relaxation has settled once its forces are under 0.12 eV/Å and the next step promises under 0.03 eV, or once they are under 0.35 eV/Å and two steps have gained under 0.03 eV.", "check_against_measurements": {"summary": "This method failed its comparison with measurements on such contacts. Against published hole barriers of 38 contacts on bare or terminated diamond, it was 0.62 eV off (root mean square), and 0.31 eV too high on average. The difference between two contacts or terminations was 0.66 eV off, which ties with the 0.67 eV of predicting none. Compounds and interface energies are unchecked. That comparison came before terminated faces were made to keep their order, and a rerun of most of those cases was no better. The calculated gap is 5.30 eV, against a measured 5.47 (as quoted by Baumann and Nemanich, Journal of Applied Physics 83, 2072, 1998). So these values are this method's, and aren't known to be a real contact's.", "properties": {}}, "notes": ["with one cell, the barrier is that of the arrangement found, and another search could give a different one", "every interface is clean and at 0 K; the search lets the outer 3 to 4 Å of each crystal mix, which for a reactive metal can take up most or all of the contact, as that may be only 11 Å thick", "the search is short and can miss the lowest arrangement, and the barriers have no image lowering or band bending", "the k-mesh is shifted to leave out the zone's centre, so states at a band's very edge aren't sampled; a negative barrier means that the Fermi level lies in the band, and its size is rough", "VASP supplied the band edges' small steps from the k-mesh to the true extrema, and the spin–orbit shift"], "electron_barrier_eV": 4.4, "hole_barrier_eV": 0.89, "hse06_band_gap_eV": 5.3, "interface_energy_J_per_m2": 3.4, "interface_energy_with_no_reservoir_J_per_m2": 3.4, "values_are": "means over the cells", "cells_without_a_result": 0, "barrier_standard_error_eV": 0.14, "barrier_standard_error_is": "from the 0.14 eV by which such a contact's cells usually scatter", "chemical_potentials_against_the_elements_eV": {"C": 0.0, "Ti": -0.94, "Ni": -0.31}, "cells": [{"contact_face": "(0001)", "contact_strains_percent": [-0.3, -0.3], "area_angstrom2": 22.0, "formula": "C80Ni21Ti7", "electron_barrier_eV": 4.4, "hole_barrier_eV": 0.89, "interface_energy_J_per_m2": 3.4, "rough_electron_barriers_at_the_semiconductors_upper_and_lower_faces_from_the_field_in_its_middle_eV": [4.46, 4.34], "k_mesh": [6, 6, 1], "largest_force_eV_per_angstrom": 0.262, "relaxation_settled": true, "thickest_mixed_layer_angstrom": 0.0, "contact_atoms": 28, "contact_atoms_over_3.6_angstrom_from_the_semiconductors": 20, "structure_from_the_learned_potential": {"lattice_angstrom": [[5.035, 0.0, 0.0], [-2.518, 4.361, 0.0], [-2.533, 1.454, 35.467]], "species": ["Ti", "Ni", "Ni", "Ni", "Ni", "Ni", "Ni", "Ti", "C", "C", "C", "C", "C", "C", "C", "C", "C", "C", "C", "C", "C", "C", "C", "C", "C", "C", "C", "C", "C", "C", "C", "C", "C", "C", "C", "C", "C", "C", "C", "C", "C", "C", "C", "C", "C", "C", "C", "C", "C", "C", "C", "C", "C", "C", "C", "C", "C", "C", "C", "C", "C", "C", "C", "C", "C", "C", "C", "C", "C", "C", "C", "C", "C", "C", "C", "C", "C", "C", "C", "C", "C", "C", "C", "C", "C", "C", "C", "C", "Ti", "Ni", "Ni", "Ni", "Ni", "Ni", "Ni", "Ti", "Ni", "Ni", "Ni", "Ti", "Ni", "Ti", "Ni", "Ni", "Ni", "Ni", "Ni", "Ti"], "cartesian_positions_angstrom": [[1.26, 0.724, -14.601], [3.779, 0.713, -14.634], [0.009, 2.908, -14.632], [2.512, 2.908, -14.633], [2.472, 4.33, -12.534], [0.049, 4.33, -12.532], [1.261, 2.23, -12.532], [3.779, 2.174, -12.537], [1.265, 2.175, -10.525], [5.047, 0.003, -10.529], [0.0, 4.362, -10.523], [3.782, 2.183, -10.473], [1.264, 0.726, -10.051], [0.007, 2.906, -10.033], [3.784, 0.727, -10.039], [2.523, 2.908, -10.035], [1.257, 0.73, -8.472], [2.516, 2.912, -8.462], [0.004, 2.906, -8.459], [3.777, 0.724, -8.463], [0.004, 1.451, -7.957], [2.513, 1.451, -7.964], [-1.26, 3.638, -7.962], [1.262, 3.632, -7.954], [0.0, 1.451, -6.415], [2.516, 1.454, -6.416], [1.259, 3.632, -6.416], [-1.257, 3.632, -6.414], [3.776, 2.179, -5.906], [5.037, 0.001, -5.902], [0.001, 4.36, -5.904], [1.259, 2.178, -5.9], [3.779, 2.18, -4.363], [2.519, 0.0, -4.365], [5.039, -0.002, -4.364], [1.26, 2.178, -4.362], [1.259, 0.725, -3.844], [-0.001, 2.904, -3.848], [3.781, 0.728, -3.853], [2.522, 2.907, -3.854], [1.259, 0.727, -2.313], [0.0, 2.907, -2.313], [3.777, 0.727, -2.313], [2.518, 2.907, -2.313], [2.518, 1.454, -1.799], [1.259, 3.634, -1.799], [0.0, 1.454, -1.799], [-1.259, 3.634, -1.799], [2.518, 1.454, -0.257], [1.259, 3.634, -0.257], [0.0, 1.454, -0.257], [-1.259, 3.634, -0.257], [-1.259, 2.18, 0.257], [-2.518, 4.361, 0.257], [1.259, 2.18, 0.257], [0.0, 4.361, 0.257], [-1.259, 2.18, 1.799], [-2.518, 4.361, 1.799], [1.259, 2.18, 1.799], [0.0, 4.361, 1.799], [0.0, 2.907, 2.313], [1.259, 0.727, 2.313], [2.518, 2.907, 2.313], [3.777, 0.727, 2.313], [0.002, 2.904, 3.855], [1.258, 0.728, 3.85], [2.519, 2.907, 3.845], [3.779, 0.726, 3.852], [1.263, 3.631, 4.361], [2.517, 1.454, 4.369], [-1.26, 3.632, 4.364], [0.003, 1.453, 4.362], [1.262, 3.628, 5.896], [2.523, 1.456, 5.911], [0.001, 1.448, 5.908], [-1.261, 3.632, 5.912], [2.512, 4.352, 6.407], [0.006, 4.356, 6.408], [1.263, 2.184, 6.41], [3.779, 2.179, 6.416], [2.52, -0.002, 7.983], [2.511, 4.358, 7.977], [1.256, 2.184, 7.981], [-1.261, 2.18, 8.002], [1.255, 0.726, 8.412], [-0.004, 2.906, 8.469], [3.774, 0.729, 8.468], [2.514, 2.909, 8.469], [1.251, 0.728, 10.484], [0.04, 2.938, 10.477], [3.77, 0.674, 10.478], [2.465, 2.939, 10.478], [1.248, 2.191, 12.578], [-0.002, 4.356, 12.578], [2.497, 4.356, 12.579], [3.765, 2.181, 12.548], [0.032, 1.428, 14.637], [2.463, 1.427, 14.638], [-1.27, 3.683, 14.638], [1.248, 3.631, 14.643], [-0.012, 4.36, 16.706], [3.764, 2.178, 16.706], [2.506, 4.36, 16.706], [1.247, 2.178, 16.707], [3.764, 0.675, 18.774], [0.031, 2.931, 18.774], [2.461, 2.93, 18.774], [1.246, 0.724, 18.772]]}, "structure_relaxed_in_r2scan": {"lattice_angstrom": [[5.035, 0.0, 0.0], [-2.518, 4.361, 0.0], [-2.532, 1.458, 35.425]], "species": ["Ti", "Ni", "Ni", "Ni", "Ni", "Ni", "Ni", "Ti", "C", "C", "C", "C", "C", "C", "C", "C", "C", "C", "C", "C", "C", "C", "C", "C", "C", "C", "C", "C", "C", "C", "C", "C", "C", "C", "C", "C", "C", "C", "C", "C", "C", "C", "C", "C", "C", "C", "C", "C", "C", "C", "C", "C", "C", "C", "C", "C", "C", "C", "C", "C", "C", "C", "C", "C", "C", "C", "C", "C", "C", "C", "C", "C", "C", "C", "C", "C", "C", "C", "C", "C", "C", "C", "C", "C", "C", "C", "C", "C", "Ti", "Ni", "Ni", "Ni", "Ni", "Ni", "Ni", "Ti", "Ni", "Ni", "Ni", "Ti", "Ni", "Ti", "Ni", "Ni", "Ni", "Ni", "Ni", "Ti"], "cartesian_positions_angstrom": [[1.257, 0.728, -14.598], [3.778, 0.727, -14.623], [0.0, 2.906, -14.622], [2.525, 2.903, -14.62], [2.471, 4.33, -12.535], [0.046, 4.334, -12.536], [1.262, 2.237, -12.535], [3.783, 2.176, -12.513], [1.258, 2.179, -10.539], [5.038, 0.003, -10.54], [-0.006, 4.365, -10.538], [3.775, 2.182, -10.46], [1.257, 0.73, -10.068], [-0.0, 2.911, -10.051], [3.775, 0.726, -10.052], [2.514, 2.91, -10.046], [1.258, 0.727, -8.486], [2.51, 2.91, -8.468], [0.002, 2.907, -8.472], [3.776, 0.723, -8.473], [-0.0, 1.451, -7.972], [2.515, 1.452, -7.974], [-1.262, 3.635, -7.975], [1.255, 3.636, -7.966], [-0.005, 1.454, -6.422], [2.508, 1.454, -6.423], [1.251, 3.632, -6.419], [-1.266, 3.636, -6.425], [3.768, 2.182, -5.915], [5.029, 0.001, -5.912], [-0.008, 4.361, -5.914], [1.251, 2.179, -5.905], [3.77, 2.182, -4.367], [2.514, 0.002, -4.372], [5.028, 0.002, -4.368], [1.25, 2.182, -4.363], [1.254, 0.726, -3.855], [-0.008, 2.911, -3.855], [3.77, 0.729, -3.854], [2.509, 2.91, -3.856], [1.259, 0.727, -2.313], [0.0, 2.907, -2.313], [3.777, 0.727, -2.313], [2.518, 2.907, -2.313], [2.518, 1.454, -1.799], [1.259, 3.634, -1.799], [0.0, 1.454, -1.799], [-1.259, 3.634, -1.799], [2.518, 1.454, -0.257], [1.259, 3.634, -0.257], [0.0, 1.454, -0.257], [-1.259, 3.634, -0.257], [-1.259, 2.18, 0.257], [-2.518, 4.361, 0.257], [1.259, 2.18, 0.257], [0.0, 4.361, 0.257], [-1.259, 2.18, 1.799], [-2.518, 4.361, 1.799], [1.259, 2.18, 1.799], [0.0, 4.361, 1.799], [0.0, 2.907, 2.313], [1.259, 0.727, 2.313], [2.518, 2.907, 2.313], [3.777, 0.727, 2.313], [-0.006, 2.912, 3.856], [1.252, 0.731, 3.857], [2.513, 2.912, 3.856], [3.771, 0.733, 3.854], [1.253, 3.64, 4.362], [2.512, 1.457, 4.369], [-1.264, 3.638, 4.368], [-0.006, 1.459, 4.367], [1.261, 3.638, 5.908], [2.507, 1.455, 5.918], [-0.008, 1.458, 5.918], [-1.268, 3.633, 5.918], [2.511, 4.364, 6.42], [-0.001, 4.357, 6.414], [1.251, 2.191, 6.417], [3.764, 2.18, 6.425], [2.523, -0.003, 7.993], [2.52, 4.356, 7.999], [1.264, 2.18, 7.996], [-1.253, 2.176, 8.009], [1.262, 0.724, 8.407], [0.001, 2.904, 8.486], [3.779, 0.727, 8.487], [2.526, 2.902, 8.484], [1.25, 0.73, 10.461], [0.047, 2.938, 10.481], [3.773, 0.669, 10.482], [2.47, 2.933, 10.483], [1.256, 2.179, 12.57], [-0.009, 4.364, 12.567], [2.515, 4.361, 12.57], [3.777, 2.178, 12.545], [0.033, 1.432, 14.627], [2.469, 1.432, 14.626], [-1.267, 3.682, 14.626], [1.248, 3.637, 14.608], [-0.008, 4.362, 16.686], [3.768, 2.182, 16.686], [2.509, 4.362, 16.686], [1.25, 2.182, 16.687], [3.768, 0.681, 18.746], [0.032, 2.932, 18.746], [2.468, 2.932, 18.746], [1.253, 0.726, 18.765]]}}], "run_times": ["structure search with the learned potential PET-MAD (108 atoms): 586 s on 16 vCPUs (AMD EPYC).", "r²SCAN relaxation in our DFT code (108 atoms): 216 s on 16 vCPUs (Intel Xeon).", "r²SCAN single point in our DFT code (108 atoms): 356 s on 16 vCPUs (Intel Xeon)."]}